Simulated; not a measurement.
{"formula": "MgFe2SnO6", "space_group": "R3", "property": "relaxed structure and formation energy", "method": {"name": "r²SCAN+U (U = 2.5 eV on Fe)", "program": "our DFT code", "known_error": "On oxides and halides with a U in our tests, it missed measured formation enthalpies by 0.03 eV per atom and volumes by 1% on average. Its competing phases and elements may have used one too. Put on one zero, their energies agreed within 0.13 meV per atom in nine of ten, but about one magnetic run in fifty ended in another state."}, "notes": ["A learned potential took the relaxation's first steps, and DFT finished it. No distortion of lower symmetry was looked for, except any that an order of spins or orbitals brings, so the crystal may be unstable against one.", "The values with spin–orbit coupling rest on a further run, with no atom moved and the spins started along c. All the others leave it out.", "The hull is built from a list of measured and predicted phases of these elements, in the same method. Most of those were relaxed by a learned potential and then loosely by DFT, which in a few left the potential's cell as it was.", "The energies of the metals with a U, and of O₂, F₂ and Cl₂, each have a shift that is fitted to measured formation enthalpies.", "A label such as Fe1 counts that element's sites, in the structure's order.", "The formation energy is relative to hcp Mg, Fe's fitted energy, grey Sn and O₂'s fitted energy.", "Our list of phases has no other structure of this formula, so none was compared.", "In our tests on oxides, the gap in r²SCAN with a U missed measured ones by 0.5 eV on average, and was about as often too wide as too narrow.", "r²SCAN+U can choose the wrong magnetic order, or give one to a crystal that really has none."], "values": {"formation_energy_eV_per_atom": -2.032, "energy_above_hull_meV_per_atom": 36, "band_gap_eV": 2.73, "gap_is_direct": false, "least_direct_gap_eV": 2.8, "density_g_per_cm3": 5.44, "volume_Å3_per_atom": 10.71, "magnetic_order": "ferrimagnetic", "kind_of_order_is_decided_in_this_method": true, "net_moment_μB_per_formula_unit": 0.0, "formation_energy_with_spin_orbit_eV_per_atom": -2.029, "band_gap_with_spin_orbit_eV": 2.73, "dimensions_of_bonding": 3, "is_polar": true, "nearest_neighbours_Å": {"Fe–O": 1.95, "Sn–O": 2.03, "Mg–O": 2.05}, "neighbours": {"Mg": "6 O (3 at 2.05 and 3 at 2.15 Å) [MgO₆ octahedron, angles 78 to 104°]", "Fe1": "6 O (3 at 1.95 and 3 at 2.15 Å) [FeO₆ octahedron, uneven bonds, angles 78 to 103°]", "Fe2": "6 O (3 at 1.97 and 3 at 2.13 Å) [FeO₆ octahedron, angles 78 to 102°]", "Sn": "6 O (3 at 2.03 and 3 at 2.11 Å) [SnO₆ octahedron, angles 79 to 103°]", "O1": "2 Fe at 1.97 and 2.15 Å, 1 Sn at 2.03 Å and 1 Mg at 2.15 Å", "O2": "2 Fe at 1.95 and 2.13 Å, 1 Mg at 2.05 Å and 1 Sn at 2.11 Å"}, "shortest_distances_of_other_pairs_Å": {"Fe–Sn": 2.89, "Mg–Fe": 2.94, "Fe–Fe": 3.76, "Mg–Sn": 3.76}, "lowest_mixture_of_other_formulas": [{"formula": "MgFe2O4", "space_group": "P4_122", "share_of_atoms": 0.7, "formation_energy_eV_per_atom": -2.111, "structure_is_from": "the Materials Project"}, {"formula": "SnO2", "space_group": "P4_2/mnm", "share_of_atoms": 0.3, "formation_energy_eV_per_atom": -1.968, "structure_is_from": "the Materials Project"}], "energy_above_that_mixture_meV_per_atom": 36}, "structure": {"cell": {"a": 5.162, "c": 13.922}, "sites": [["Mg", "3a", 0, 0, 0], ["Fe", "3a", 0, 0, 0.2113], ["Fe", "3a", 0, 0, 0.7095], ["Sn", "3a", 0, 0, 0.5016], ["O", "9b", 0.034, 0.3579, 0.7722], ["O", "9b", 0.0405, 0.6811, 0.2716]], "relaxed_in": "r²SCAN+U (U = 2.5 eV on Fe)", "before_relaxation": {"source": "a calculated one from the Alexandria database", "space_group": "R3", "cell": {"a": 5.229, "c": 14.103}, "sites": [["Mg", "3a", 0, 0, 0], ["Fe", "3a", 0, 0, 0.2116], ["Fe", "3a", 0, 0, 0.7101], ["Sn", "3a", 0, 0, 0.5024], ["O", "9b", 0.0342, 0.3582, 0.7729], ["O", "9b", 0.0396, 0.6803, 0.2725]]}}, "repeats": [{"of": "relaxation and ground state", "report": ["VASP relaxed MgFe₂SnO₆ again in r²SCAN+U, from our DFT code's structure but with its own starting spins, with VASP's own PAW files. Our DFT code's values are in brackets.", "It has space group R3, with a = 5.157 Å (5.162 Å), c = 13.912 Å (13.922 Å), and no atom shifted by more than 0.008 Å within the cell.", "Formation energy: −2.044 eV per atom (−2.032).", "Volume: 10.68 Å³ per atom (10.71).", "Gap: 2.82 eV (2.73).", "Net moment: 0.00 μB per formula unit (0.00).", "Largest site moment: 3.98 μB (3.94).", "VASP's U acts within its atomic spheres, on other orbitals than our DFT code's, so the codes differ more than they would without a U. VASP's fitted energies for Fe and O were matched to our DFT code's results, so the formation energies agree partly by construction.", "Magnetism: ferrimagnetic, with no net moment. Its opposed Fe moments are equal, as in an antiferromagnet, and it counts as ferrimagnetic only because no symmetry relates their sites. Spins are opposed in all of the Fe1–Fe2 pairs at 3.76 Å and in all at 3.79 Å. The moments within atomic spheres, whose radii are about 0.4 of each atom's shortest bond and so grow with it, are Fe1 3.95, Fe2 −3.98, O1 −0.05, O2 0.05 μB.", "This is the lowest state found from nine collinear starts. On the structure relaxed from parallel spins, rougher runs with fewer k-points give the states these energies in meV per Fe, by the share of Fe1–Fe2 pairs that are opposed: this order (all at 3.77 Å and all at 3.80 Å), −142; 2/3 at 3.77 Å and 2/3 at 3.80 Å, −94; all at 3.77 Å and none at 3.80 Å, −80; 2/3 at 3.77 Å and 1/3 at 3.80 Å, −75; parallel, 0. With each relaxed and with the full k-points, this state lies 147 meV per Fe below parallel spins. The list leaves out further states, from −69 up."], "run_times": {"this_calculation": ["The learned potential PET-OMat, finite-difference Hessian to precondition DFT's relaxation, 2 runs (10 atoms): 14 s each on 4 vCPUs (Intel Xeon)."]}}], "notes_on_the_results": {"notes": ["The relaxed crystal is itself among the listed phases, one from Alexandria.", "Its opposed Fe moments are equal, as in an antiferromagnet, and it counts as ferrimagnetic only because no symmetry relates their sites.", "Occupations of the d shells' natural orbitals, out of 1 for each spin, with U = 2.5 eV on Fe: Fe1, majority 1.00 × 3, 0.99 × 2 and minority 0.26 × 2, 0.10, 0.09 × 2; Fe2, majority 1.00 × 3, 0.99 × 2 and minority 0.26 × 2, 0.10, 0.09 × 2.", "The band gap runs from the top of the valence bands at a point near k = (0, 0, 0.99) in the spin of the positive moments to the bottom of the conduction bands at the zone-boundary point k = (0, 0, 1.5) in the other. At their nearest, the two edges' k-points lie 0.23 Å⁻¹ apart. The least direct gap within one spin lies at a point near k = (0, 0, 0.71). Here k is in the reciprocal axes of the conventional cell."]}, "run_times": {"relaxation_and_ground_state": ["The learned potential PET-OMat, first guess at the structure, which DFT may not use (10 atoms): 10 s on 4 vCPUs (AMD EPYC).", "Our DFT code, r²SCAN+U single point, 13 runs: from 6 s (10 atoms, 4×4×4 k-mesh, light settings) to 26 s (10 atoms, 7×7×7 k-mesh, spin-polarised) on 4 vCPUs (AMD EPYC), summing to 3.0 min.", "Our DFT code, r²SCAN+U relaxation, 2 runs (10 atoms, 98 k-points, spin-polarised, 6 steps): 8 to 11 s each on 16 vCPUs (AMD EPYC).", "Our DFT code, r²SCAN+U single point with band energies, 2 runs (10 atoms, 7×7×7 k-mesh, spin-polarised): 9 s (bands at 18 k-points) and 13 s (bands at 93 k-points) on 16 vCPUs (AMD EPYC).", "Our DFT code, r²SCAN+U single point with band energies (10 atoms, 4×4×4 k-mesh, bands at 15 k-points, spin-polarised): 12 s on 4 vCPUs (AMD EPYC).", "Our DFT code, r²SCAN+U+SOC single point with band energies (10 atoms, 4×4×4 k-mesh, bands at 15 k-points): 75 s on 4 vCPUs (AMD EPYC).", "Together these used 29 vCPU-minutes."]}}